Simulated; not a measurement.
{"formula": "C15H15N5O2", "space_group": "P-1", "property": "orbital make-up of the electronic states", "method": {"name": "r²SCAN+rVV10, with Löwdin's projections of the states", "program": "our DFT code", "known_error": "In our tests on 61 crystals, our DFT code and VASP agreed within 0.05 eV on a centre and 1 point on a share nine times in ten, but another choice of orbitals often changes a share by 10 to 60% of itself, and typically moves a centre by 0.1 eV, or by 0.3 for an early metal's d and 0.7 for a metal's p."}, "notes": ["Our DFT code projects the states on free atoms' orbitals, made orthogonal by Löwdin's method, and our own script averages over energy, so counts and shares are approximate.", "A shell's centre is the mean energy of the middle 80% of its filled states, over all its element's atoms, and its marks are the means around their 10% and 90% points. Its count includes its share of the bonds, so a formally empty shell has one too.", "Energies are from the valence-band top, and states are counted down to −12 eV. A shell may have gaps between its marks, so its centre is a mean and needn't be a level. Weight in a distant band can pull a mark far out, and the centre too.", "The shares of the highest filled and the lowest empty state are means over any states that are degenerate with them. Those within 0.3 eV can differ, since a flatter band nearby can outweigh that state.", "The rest of the states lies in shells that aren't named, such as most elements' outer s, or in no orbital, as between the atoms."], "caution": "Some of these results are doubtful; see the notes after them.", "values": {"filled_shells": {"C 2p": {"electrons_per_atom": 2.8, "centre_eV": -4.96, "lower_mark_eV": -9.4, "upper_mark_eV": -1.4}, "H 1s": {"electrons_per_atom": 0.7, "centre_eV": -5.76, "lower_mark_eV": -10.3, "upper_mark_eV": -3.3}, "O 2p": {"electrons_per_atom": 4.4, "centre_eV": -3.91, "lower_mark_eV": -8.7, "upper_mark_eV": -1.7}, "N 2p": {"electrons_per_atom": 3.0, "centre_eV": -5.81, "lower_mark_eV": -10.2, "upper_mark_eV": -0.8}}, "shares_within_0.3_eV_of_the_valence_band_top_percent": {"C 2p": 64, "N 2p": 26, "O 2p": 5, "H 1s": 3, "the rest": 2}, "shares_within_0.3_eV_of_the_conduction_band_bottom_percent": {"N 2p": 64, "C 2p": 29, "O 2p": 3, "H 1s": 1, "the rest": 2}, "shares_of_the_highest_filled_state_percent": {"C 2p": 63, "N 2p": 26, "O 2p": 6, "H 1s": 3, "the rest": 2}, "shares_of_the_lowest_empty_state_percent": {"N 2p": 63, "C 2p": 28, "O 2p": 4, "H 1s": 1, "the rest": 2}}, "structure": {"cell": {"a": 6.945, "b": 9.618, "c": 11.558, "alpha": 111.57, "beta": 95.46, "gamma": 104.32}, "sites": [["C", "2i", 0.0411, 0.2462, 0.0526], ["C", "2i", 0.0584, 0.6938, 0.7445], ["C", "2i", 0.0584, 0.8025, 0.8645], ["C", "2i", 0.0469, 0.465, 0.2904], ["C", "2i", 0.1425, 0.4052, 0.0873], ["C", "2i", 0.169, 0.7467, 0.656], ["C", "2i", 0.1461, 0.5154, 0.2082], ["C", "2i", 0.2528, 0.0237, 0.4974], ["C", "2i", 0.2687, 0.1278, 0.6206], ["C", "2i", 0.2565, 0.9596, 0.267], ["C", "2i", 0.2839, 0.0755, 0.4005], ["C", "2i", 0.32, 0.2886, 0.6494], ["C", "2i", 0.3381, 0.2371, 0.4318], ["C", "2i", 0.3572, 0.344, 0.5551], ["C", "2i", 0.4006, 0.6232, 0.9342], ["H", "2i", 0.0404, 0.1627, 0.959], ["H", "2i", 0.0685, 0.7779, 0.5974], ["H", "2i", 0.0463, 0.5503, 0.3832], ["H", "2i", 0.1438, 0.9249, 0.8939], ["H", "2i", 0.1149, 0.8636, 0.2404], ["H", "2i", 0.2206, 0.6542, 0.5921], ["H", "2i", 0.2124, 0.8989, 0.4749], ["H", "2i", 0.2257, 0.6382, 0.235], ["H", "2i", 0.2426, 0.0869, 0.6952], ["H", "2i", 0.2553, 0.0141, 0.1996], ["H", "2i", 0.3008, 0.8494, 0.709], ["H", "2i", 0.2787, 0.3427, 0.8383], ["H", "2i", 0.3617, 0.2783, 0.3569], ["H", "2i", 0.3787, 0.9055, 0.2556], ["H", "2i", 0.3972, 0.4689, 0.5793], ["O", "2i", 0.4137, 0.1396, 0.9072], ["O", "2i", 0.4544, 0.1555, 0.1007], ["N", "2i", 0.2339, 0.4415, 0.9955], ["N", "2i", 0.3294, 0.3876, 0.7743], ["N", "2i", 0.3222, 0.588, 0.0267], ["N", "2i", 0.3983, 0.5393, 0.8147], ["N", "2i", 0.4837, 0.212, 0.0224]], "relaxed_in": "r²SCAN+rVV10", "starting_structure": "a measured one from the Crystallography Open Database"}, "ground_state": {"method": "r²SCAN+rVV10", "program": "our DFT code", "energy_above_hull_meV_per_atom": 344, "magnetic_order": "none"}, "notes_on_the_results": {"notes": ["What a shell has below the lowest energy that is counted, as in the 2s bands of N, O and F, is left out, so its count can be short. That limit may run through a band here, so the marks and centres of H 1s and N 2p may depend on it.", "The remaining notes are on the crystal's structure and ground state.", "Its volume ends 7% smaller than in the measured structure from which it began. The calculation leaves out thermal and zero-point expansion.", "In our tests on crystals of molecules, so narrow a gap in r²SCAN+rVV10 was typically 25 to 40% narrower than HSE06's, which may itself be too narrow."]}, "run_times": {"this_property": ["Our DFT code, r²SCAN+rVV10 single point with density of states (74 atoms, 36 k-points, 378-point k-mesh for the density of states): 2.7 min on 16 vCPUs (AMD EPYC)."]}}